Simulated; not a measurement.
{"formula": "MgHf2Zr2", "space_group": "Cmcm", "property": "Bader charges", "method": {"name": "r²SCAN, with Bader's analysis of the density", "program": "our DFT code", "known_error": "In our tests on over 100 crystals, our DFT code's and VASP's mean charges of an element differed by 0.01 e in the median, and by about 0.3 e at most, in perchlorates, where our DFT code's match a calculation with all the electrons."}, "notes": ["A Bader charge is not an oxidation state: in a salt it's usually smaller, and in an alloy it also counts how the atoms share the space.", "Our own script averages the atoms' charges, and gives any maximum of the density on a bond between two like atoms of a non-metal or metalloid to those atoms.", "Electrons between the atoms, as in an electride, count as an atom's unless the density has a maximum there.", "The values leave out spin–orbit coupling."], "caution": "The crystal's structure or ground state is in some doubt; see the notes after the results.", "values": {"mean_charges_e": {"Mg": 1.33, "Hf": -0.4, "Zr": -0.26}, "mean_basin_volumes_Å3": {"Mg": 8.0, "Hf": 25.5, "Zr": 27.4}}, "structure": {"cell": {"a": 16.092, "b": 5.494, "c": 5.141}, "sites": [["Mg", "4c", 0, 0.1789, 0.25], ["Hf", "8g", 0.2034, 0.1645, 0.25], ["Zr", "8g", 0.1038, 0.6811, 0.25]], "relaxed_in": "r²SCAN", "starting_structure": "a calculated one from the Alexandria database"}, "ground_state": {"method": "r²SCAN", "program": "our DFT code", "energy_above_hull_meV_per_atom": 55, "magnetic_order": "ferromagnetic", "kind_of_order_is_decided_in_this_method": false}, "notes_on_the_results": {"notes": ["The remaining notes are on the crystal's structure and ground state.", "The magnetic order is undecided, since the lowest states are too close to rank with confidence. DFT often gives a metal weak moments that the real one lacks, so this one's may not be real."]}, "run_times": {"this_property": ["Our DFT code, r²SCAN single point with Bader charges (10 atoms, 480 k-points, spin-polarised): 83 s on 16 vCPUs (Intel Xeon)."]}}